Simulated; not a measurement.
{"reaction": "SnCl3(OiPr) → SnCl3(OH) + propene", "what": "Loss of an alkene from OiPr in trichloro(isopropoxo)tin, in the gas", "ligands": {"OiPr": "isopropoxo", "OH": "hydroxo"}, "about": "Each species is calculated as one uncharged molecule in vacuum, in its lowest form found, whatever its form in a real solid, liquid or vapour. Molecules are chosen to fill series, and some have never been made.", "series": ["Loss of an alkene from OiPr in MCl3(OiPr), in the gas", "Loss of an alkene from X in SnCl3X, in the gas", "Loss of an alkene from OiPr in Sn(OiPr)Z3, in the gas"], "method": {"program": "The DFT code, in Gaussian basis sets, with all electrons and scalar relativity (X2C).", "structures": "Shapes, conformers and spins were searched with the learned potential OrbMol-v2. The lowest few of each spin were then relaxed in PBE0-D3(BJ), which also gave the harmonic vibrations. That used x2c-TZVPPall on C and H, and the energies' basis on other atoms.", "energies": "Single points on those structures, each with a search for lower electronic states, in x2c-TZVPPall (quadruple zeta from K on) with added diffuse functions, and with no counterpoise correction. Open shells are unrestricted, and so is a singlet where that lowers it. Each species has the spin that is lowest in ωB97M-V, which is the main method. ωB97M(2) is a double hybrid.", "CCSD(T)": "On restricted Hartree–Fock orbitals, in x2c-TZVPPall, plus MP2's change on going to x2c-QZVPPall with added diffuse functions. Hf to Hg instead have cc-pwCVTZ-PP and cc-pwCVQZ-PP, with core potentials. The valence is correlated, with any shells just under it, and the rest is frozen. It isn't extrapolated to a complete basis.", "thermal_terms": "An ideal gas at 1 bar, of rigid rotors with PBE0-D3(BJ)'s unscaled harmonic vibrations. The entropy of modes under about 100 cm⁻¹ is damped by Grimme's formula. Only one conformer counts, so entropies and free energies of floppy molecules are rough. All the methods share these terms, and the spin–orbit shift.", "charges_and_bond_orders": "Intrinsic charges and spin populations come from the DFT code's own form of intrinsic atomic orbitals, and bond orders are Wiberg–Mayer indices in similar orbitals.", "spin_orbit_coupling": "Its shift is that of self-consistent two-component PBE0, in a triple-zeta basis with spin–orbit core potentials on heavy atoms. A light degenerate radical has its first-order lowering instead, and a free F, Cl or Br atom has its hydride's shift plus that lowering (an atom's from the DFT code's built-in PBE atom)."}, "check_against_measurements": "This kind of step is unchecked, as the check had no such case. On 16 measured enthalpies of reductive elimination (of H2, CH4, SiH4 or a halogen, mostly from groups 13 and 14), ωB97M-V is off by a mean of 11 kJ/mol (3.7%), and passes the marks that were set beforehand.", "check_of_the_search": "Of 139 random reactions that were searched again, with 2.5 times the effort and other random starts, 0 of 263 species and 2 of 32 saddles came out over 4 kJ/mol lower. The largest fall in a barrier was 41 kJ/mol (13%). The reaction enthalpies moved by a mean of 0.1 kJ/mol (0.04%). That leaves out 1 whose repeat hadn't ended.", "products_less_reactants": {"enthalpy_at_298_K_kJ_per_mol": {"ωB97M-V": 65.7, "PBE0-D3(BJ)": 73.8, "r²SCAN-D4": 69.8, "ωB97M(2)": 68.8, "CCSD(T)": 64.8}, "agreement": "The 5 values agree on its sign. They span 9 kJ/mol, or 14% of ωB97M-V's.", "its_parts_kJ_per_mol": {"ωB97M-V electronic energy": 76.6, "spin–orbit shift": 0.0, "PBE0-D3(BJ) zero-point energy": -14.1, "heating to 298 K": 3.1}, "PBE0-D3(BJ)_entropy_at_298_K_J_per_mol_K": 191, "ωB97M-V_Gibbs_energy_at_1_bar_kJ_per_mol": {"298 K": 9, "500 K": -32, "700 K": -73}, "D3(BJ)_dispersion's_part_of_PBE0's_value_kJ_per_mol": 13.8}, "barrier": {"path": "One step, in the reactant's spin, in which a hydrogen moves from the alkyl group's second carbon to the ligand's donor atom, whose bond to that group breaks. No other mechanism was searched, and one may be faster.", "search": "It's the lowest found in 16 tries with the learned potential OrbMol-v2, refined in PBE0-D3(BJ). Only the potential's own saddle, which lies close by, was followed downhill to both sides.", "check_against_measurements": "This kind of step is unchecked, as the check had no such case. A check on 9 measured activation energies (of β-hydride elimination from alkyls of B, Al and Ga, and of the decay of SiH4, Si2H6 and GeH4) missed its marks, as only 5 gave a saddle in PBE0. With ωB97M-V added for such saddles, 9 of the same cases give one, and ωB97M-V is off by a mean of 10 kJ/mol (6.3%), and most on Si2H6, whose saddle lies under its products. Its changes between like molecules are 83% off, and too few are clear for a verdict.", "from_the_separate_reactants_to_the_saddle_without_tunnelling": {"enthalpy_at_298_K_kJ_per_mol": {"ωB97M-V": 228.9, "PBE0-D3(BJ)": 221.2, "r²SCAN-D4": 204.9, "ωB97M(2)": 227.8, "CCSD(T)": 233.1}, "agreement": "The 5 values agree on its sign. They span 28 kJ/mol, or 12% of ωB97M-V's.", "its_parts_kJ_per_mol": {"ωB97M-V electronic energy": 248.7, "spin–orbit shift": 0.0, "PBE0-D3(BJ) zero-point energy": -20.9, "heating to 298 K": 1.0}, "PBE0-D3(BJ)_entropy_at_298_K_J_per_mol_K": 11, "ωB97M-V_Gibbs_energy_at_1_bar_kJ_per_mol": {"298 K": 225, "500 K": 223, "700 K": 221}, "D3(BJ)_dispersion's_part_of_PBE0's_value_kJ_per_mol": 2.0}, "saddle_in_PBE0-D3(BJ)": {"imaginary_wavenumber_cm⁻¹": 1342, "breaking": [{"bond": "C–H", "length_Å": 1.272, "order": 0.49}, {"bond": "O–C", "length_Å": 2.104, "order": 0.3}], "forming": [{"bond": "O–H", "length_Å": 1.379, "order": 0.28}], "moving_hydrogen's_intrinsic_charge_e": 0.34, "centre's_intrinsic_charge_e": 1.41, "atoms_Å": "Sn 0.000 0.000 0.000; Cl -0.083 -1.368 -1.863; Cl -2.131 0.044 0.899; Cl 1.364 -1.047 1.564; C 2.085 3.590 -1.233; C 2.321 3.034 0.032; C 3.428 2.105 0.316; O 0.730 1.720 -0.381; H 1.224 2.655 -1.267; H 1.525 4.516 -1.293; H 2.818 3.409 -2.012; H 1.765 3.418 0.879; H 3.183 1.398 1.105; H 4.273 2.717 0.660; H 3.744 1.574 -0.580"}}, "rates": {"method": "Transition-state theory for this one path, with no tunnelling or recrossing. It's capped where the step or its reverse would outrun the collisions of hard spheres 5 Å across. It's the forward rate alone, in the high-pressure limit, so a small molecule at a reactor's pressure can be far slower, and a surface far faster. The rates aren't checked against measurements, and an error of 10 kJ/mol changes one 8-fold at 300 °C. The methods share their entropies, whose error can be tenfold too, and isn't in the spread.", "200 °C": {"log10_of_the_rate_per_s": {"ωB97M-V": -11.7, "PBE0-D3(BJ)": -10.8, "r²SCAN-D4": -9.0, "ωB97M(2)": -11.6, "CCSD(T)": -12.1}, "spread_across_methods_in_powers_of_ten": 3.1, "in_ωB97M-V": {"set_by": "the saddle", "ΔH_kJ_per_mol": 230, "log10_of_the_prefactor_of_exp(−ΔH/RT)_per_s": 13.7}}, "300 °C": {"log10_of_the_rate_per_s": {"ωB97M-V": -7.2, "PBE0-D3(BJ)": -6.5, "r²SCAN-D4": -5.0, "ωB97M(2)": -7.1, "CCSD(T)": -7.6}, "spread_across_methods_in_powers_of_ten": 2.6, "in_ωB97M-V": {"set_by": "the saddle", "ΔH_kJ_per_mol": 230, "log10_of_the_prefactor_of_exp(−ΔH/RT)_per_s": 13.8}}, "400 °C": {"log10_of_the_rate_per_s": {"ωB97M-V": -4.0, "PBE0-D3(BJ)": -3.4, "r²SCAN-D4": -2.1, "ωB97M(2)": -3.9, "CCSD(T)": -4.3}, "spread_across_methods_in_powers_of_ten": 2.2, "in_ωB97M-V": {"set_by": "the saddle", "ΔH_kJ_per_mol": 230, "log10_of_the_prefactor_of_exp(−ΔH/RT)_per_s": 13.9}}}, "species": [{"species": "SnCl3(OiPr)", "name": "trichloro(isopropoxo)tin", "formula": "C3H7Cl3OSn", "spin": "singlet", "starts_relaxed": {"by the learned potential": 24, "by DFT, until clearly higher": 3}, "in_PBE0-D3(BJ)": {"bonds_to_the_centre": [{"ligand": "Cl", "count": 3, "distances_Å": {"Sn–Cl": 2.299}, "bond_order": 0.83, "relaxed_force_constant_N_per_m": 239, "ligand's_intrinsic_charge_e": -0.35}, {"ligand": "OiPr", "count": 1, "distances_Å": {"Sn–O": 1.93}, "bond_order": 0.76, "relaxed_force_constant_N_per_m": 352, "ligand's_intrinsic_charge_e": -0.4}], "angles_degrees": {"Cl–Sn–Cl": [109, 110], "Cl–Sn–O": [107, 110, 112]}, "centre's_charge_e": {"intrinsic": 1.44, "Bader": 2.17}, "dipole_moment_D": 2.24, "highest_filled_level_eV": -8.56, "orbital_gap_eV": 5.91, "zero_point_energy_kJ_per_mol": 266.9, "entropy_at_298_K_J_per_mol_K": 467, "strongest_harmonic_infrared_bands_[cm⁻¹,km/mol]": [[392, 66], [402, 75], [988, 105], [1142, 123], [3111, 31]], "atoms_Å": "Sn 0.000 0.000 0.000; Cl 0.032 2.257 0.437; Cl -0.540 -1.117 1.941; Cl -1.566 -0.410 -1.619; C 3.184 0.052 1.116; C 2.733 -1.067 0.201; C 3.849 -1.572 -0.685; O 1.692 -0.631 -0.681; H 3.521 0.909 0.531; H 2.377 0.382 1.778; H 4.005 -0.282 1.753; H 2.356 -1.898 0.810; H 3.486 -2.360 -1.345; H 4.663 -1.972 -0.078; H 4.239 -0.759 -1.300"}}, {"species": "SnCl3(OH)", "name": "trichloro(hydroxo)tin", "formula": "HCl3OSn", "spin": "singlet", "starts_relaxed": {"by the learned potential": 24, "by DFT, until clearly higher": 4}, "in_PBE0-D3(BJ)": {"bonds_to_the_centre": [{"ligand": "Cl", "count": 3, "distances_Å": {"Sn–Cl": 2.291}, "bond_order": 0.85, "relaxed_force_constant_N_per_m": 212, "ligand's_intrinsic_charge_e": -0.34}, {"ligand": "OH", "count": 1, "distances_Å": {"Sn–O": 1.935}, "bond_order": 0.76, "relaxed_force_constant_N_per_m": 361, "ligand's_intrinsic_charge_e": -0.44}], "angles_degrees": {"Cl–Sn–Cl": [109, 110, 111], "Cl–Sn–O": [109, 110]}, "centre's_charge_e": {"intrinsic": 1.46, "Bader": 2.18}, "dipole_moment_D": 1.3, "highest_filled_level_eV": -9.65, "orbital_gap_eV": 6.81, "zero_point_energy_kJ_per_mol": 43.5, "entropy_at_298_K_J_per_mol_K": 394, "strongest_harmonic_infrared_bands_[cm⁻¹,km/mol]": [[120, 42], [402, 148], [656, 78], [885, 79], [3885, 104]], "atoms_Å": "Sn 0.000 0.000 0.000; Cl 0.208 -1.450 -1.761; Cl -0.083 2.139 -0.809; Cl -1.902 -0.489 1.197; O 1.534 -0.162 1.168; H 1.301 -0.524 2.027"}}, {"species": "propene", "name": "propene", "formula": "C3H6", "smiles": "C=CC", "spin": "singlet"}], "run_times": ["search over shapes, conformers and spins, with the learned potential OrbMol-v2, 3 runs (6 to 15 atoms): 18 to 117 s each on 4 vCPUs (AMD EPYC).", "PBE0-D3(BJ) relaxations and vibrations, in the DFT code (15 atoms): 335 s on 8 vCPUs (AMD EPYC).", "single points in four functionals, with PBE0's charges and bond orders, in the DFT code, 2 runs (15 atoms): 110 to 123 s each on 8 vCPUs (AMD EPYC).", "PBE0-D3(BJ) relaxations and vibrations, in the DFT code, 2 runs (6 to 9 atoms): 12 to 363 s each on 4 vCPUs (AMD EPYC).", "single points in four functionals, with PBE0's charges and bond orders, in the DFT code, 2 runs (6 to 9 atoms): 27 to 75 s each on 4 vCPUs (AMD EPYC).", "PBE0 single points without and with spin–orbit coupling, in the DFT code, 2 runs (15 atoms): 14 to 16 s each on 8 vCPUs (AMD EPYC).", "CCSD(T) in a triple-zeta basis, and MP2 in a quadruple-zeta one, in the DFT code, 2 runs (15 atoms): 320 to 398 s each on 16 vCPUs (AMD EPYC).", "PBE0 single points without and with spin–orbit coupling, in the DFT code, 2 runs (6 to 9 atoms): 4 to 10 s each on 4 vCPUs (AMD EPYC).", "CCSD(T) in a triple-zeta basis, and MP2 in a quadruple-zeta one, in the DFT code, 2 runs (6 to 9 atoms): 7 to 40 s each on 8 vCPUs (AMD EPYC).", "search for the saddle point, with the learned potential OrbMol-v2 (15 atoms): 260 s on 4 vCPUs (AMD EPYC).", "PBE0-D3(BJ) saddle search and vibrations, in the DFT code (15 atoms): 106 s on 8 vCPUs (AMD EPYC)."]}